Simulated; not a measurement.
{"formula": "Na3Th2PuN6", "space_group": "C2/m", "property": "orbital make-up of the electronic states", "method": {"name": "r²SCAN, with Löwdin's projections of the states", "program": "our DFT code", "known_error": "In our tests on 61 crystals, our DFT code and VASP agreed within 0.05 eV on a centre and 1 point on a share nine times in ten, but another choice of orbitals often changes a share by 10 to 60% of itself, and typically moves a centre by 0.1 eV, or by 0.3 for an early metal's d and 0.7 for a metal's p."}, "notes": ["Our DFT code projects the states on free atoms' orbitals, made orthogonal by Löwdin's method, and our own script averages over energy, so counts and shares are approximate.", "A shell's centre is the mean energy of the middle 80% of its filled states, over all its element's atoms, and its marks are the means around their 10% and 90% points. Its count includes its share of the bonds, so a formally empty shell has one too.", "What a shell has below the lowest energy that is counted, as in the 2s bands of N, O and F, is left out, so its count can be short.", "Energies are from the valence-band top, and states are counted down to −12 eV. A shell may have gaps between its marks, so its centre is a mean and needn't be a level. Weight in a distant band can pull a mark far out, and the centre too.", "In reality the 5f states of Pu are much changed by spin–orbit coupling and by correlation, which are left out, so their figures are only a rough guide.", "The shares of the highest filled and the lowest empty state are means over any states that are degenerate with them. Those within 0.3 eV can differ, since a flatter band nearby can outweigh that state.", "In reality the 5f states of Th and Pu are much changed by spin–orbit coupling and by correlation, which are left out, so their figures are only a rough guide.", "The rest of the states lies in shells that aren't named, such as most elements' outer s, or in no orbital, as between the atoms. Most metals' empty p shells aren't projected on, so their neighbours' counts and shares take in part of that weight.", "The d shells of Th and Pu are wide enough to take in part of the neighbours' states, so their weight in the filled states can be too high.", "The f shell of Th is empty in the free atom, so its count is mixed in from other states, and its weight in the filled states depends much on the projection.", "These states are calculated without spin–orbit coupling, which would split Th 5f and Th 6d.", "The remaining notes are on the crystal's structure and ground state.", "A partly filled 5f shell has several states in r²SCAN, and a calculation can end in one that is up to 0.1 eV per atom above the lowest, with another gap and another ranking of the magnetic orders.", "r²SCAN puts the filled 5f levels of plutonium too high and the empty ones too low, so the real gap may be much wider than r²SCAN's.", "With spin–orbit coupling a gap in r²SCAN is usually too narrow, so it needn't be nearer the real one than the gap without.", "r²SCAN can choose the wrong magnetic order, or give one to a crystal that really has none."], "caution": "The crystal's structure or ground state is in some doubt; see the notes after the results.", "values": {"filled_shells": {"Th 6d": {"electrons_per_atom": 1.8, "centre_eV": -2.5, "lower_mark_eV": -6.3, "upper_mark_eV": -1.0}, "Th 5f": {"electrons_per_atom": 0.7, "centre_eV": -1.48, "lower_mark_eV": -5.1, "upper_mark_eV": -0.5}, "Pu 6d": {"electrons_per_atom": 1.9, "centre_eV": -2.91, "lower_mark_eV": -4.3, "upper_mark_eV": -1.5}, "Pu 5f": {"electrons_per_atom": 5.0, "centre_eV": -1.56, "lower_mark_eV": -2.7, "upper_mark_eV": -0.8}, "N 2p": {"electrons_per_atom": 3.9, "centre_eV": -1.92, "lower_mark_eV": -3.3, "upper_mark_eV": -0.6}}, "shares_within_0.3_eV_of_the_valence_band_top_percent": {"N 2p": 80, "Th 5f": 8, "Th 6d": 2, "Pu 5f": 2, "the rest": 8}, "shares_within_0.3_eV_of_the_conduction_band_bottom_percent": {"Pu 5f": 78, "N 2p": 9, "Th 6d": 7, "Th 5f": 2, "the rest": 4}, "shares_of_the_highest_filled_state_percent": {"N 2p": 85, "Th 5f": 9, "the rest": 5}, "shares_of_the_lowest_empty_state_percent": {"Pu 5f": 81, "Th 6d": 10, "N 2p": 2, "the rest": 6}, "other_spins_edge_below_the_valence_band_top_eV": 0.13, "other_spins_edge_above_the_conduction_band_bottom_eV": 0.26, "top_and_bottom_have_opposite_spins": false}, "structure": {"cell": {"a": 6.204, "b": 10.814, "c": 6.026, "beta": 109.28}, "sites": [["Na", "2a", 0, 0, 0], ["Na", "4g", 0, 0.3536, 0], ["Th", "4h", 0, 0.1672, 0.5], ["Pu", "2d", 0, 0.5, 0.5], ["N", "4i", 0.2582, 0, 0.6856], ["N", "8j", 0.2086, 0.3519, 0.6886]], "relaxed_in": "r²SCAN", "starting_structure": "a calculated one from the Alexandria database"}, "ground_state": {"method": "r²SCAN", "program": "our DFT code", "energy_above_hull_meV_per_atom": 59, "magnetic_order": "ferromagnetic", "kind_of_order_is_decided_in_this_method": false}, "notes_on_the_results": {"notes": ["The remaining notes are on the crystal's structure and ground state.", "The ground state's moments on plutonium are the spins alone, without the orbital moments that spin–orbit coupling brings. The real moments on plutonium, and their order, may be quite different, or they may vanish.", "The magnetic order is undecided, since the lowest states are too close to rank with confidence.", "The gap depends on the order: in r²SCAN and on the same k-points, another state, with opposed spins and no net moment, has a gap that is 0.16 eV wider."]}, "run_times": {"this_property": ["Our DFT code, r²SCAN single point with density of states (12 atoms, 180 k-points, 1,210-point k-mesh for the density of states, spin-polarised): 49 s on 16 vCPUs (AMD EPYC)."]}}